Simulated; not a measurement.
{"formula": "CuNiMnTe3", "space_group": "P2_1/m", "property": "orbital make-up of the electronic states", "method": {"name": "r²SCAN+rVV10, with Löwdin's projections of the states", "program": "our DFT code", "known_error": "In our tests on 61 crystals, our DFT code and VASP agreed within 0.05 eV on a centre and 1 point on a share nine times in ten, but another choice of orbitals often changes a share by 10 to 60% of itself, and typically moves a centre by 0.1 eV, or by 0.3 for an early metal's d and 0.7 for a metal's p."}, "notes": ["Our DFT code projects the states on free atoms' orbitals, made orthogonal by Löwdin's method, and our own script averages over energy, so counts and shares are approximate.", "A shell's centre is the mean energy of the middle 80% of its filled states, over all its element's atoms, and its marks are the means around their 10% and 90% points. Its count includes its share of the bonds, so a formally empty shell has one too.", "Energies are from the Fermi level, and states are counted down to −12 eV, or −17 for Te 5s and Te 5p. A shell may have gaps between its marks, so its centre is a mean and needn't be a level. Weight in a distant band can pull a mark far out, and the centre too.", "Densities of states are of both spins, and are converged to about 5%, except beside narrow peaks and in dips. Those at the Fermi level are averaged over about 0.1 eV, so beside a steep edge they take in its tail.", "The rest of the states lies in shells that aren't named, such as most elements' outer s, or in no orbital, as between the atoms. Most metals' empty p shells aren't projected on, so their neighbours' counts and shares take in part of that weight.", "These states are calculated without spin–orbit coupling, which would split Te 5p.", "The remaining notes are on the crystal's structure and ground state.", "r²SCAN+rVV10 can give a metal moments that are too large, or that the real one lacks, and can choose the wrong order."], "values": {"filled_shells": {"Cu 3d": {"electrons_per_atom": 9.7, "centre_eV": -2.91, "lower_mark_eV": -4.0, "upper_mark_eV": -1.5}, "Ni 3d": {"electrons_per_atom": 8.9, "centre_eV": -2.17, "lower_mark_eV": -4.0, "upper_mark_eV": -0.8}, "Mn 3d": {"electrons_per_atom": 5.6, "centre_eV": -3.11, "lower_mark_eV": -4.6, "upper_mark_eV": -1.1}, "Te 5s": {"electrons_per_atom": 1.9, "centre_eV": -11.49, "lower_mark_eV": -12.5, "upper_mark_eV": -6.9}, "Te 5p": {"electrons_per_atom": 4.4, "centre_eV": -3.15, "lower_mark_eV": -5.4, "upper_mark_eV": -0.7}}, "states_at_the_fermi_level_per_eV_per_atom": 0.43, "mean_states_per_eV_per_atom_in_ranges_from_the_fermi_level": {"−1.5 to 0 eV": 0.9, "−0.3 to 0 eV": 0.48, "0 to 0.3 eV": 0.47, "0 to 1.5 eV": 0.36}, "shares_at_the_fermi_level_percent": {"Te 5p": 55, "Ni 3d": 21, "Mn 3d": 10, "Cu 3d": 8, "Te 5s": 1, "the rest": 5}, "states_at_the_fermi_level_per_eV_per_atom_of_its_element": {"Cu 3d": 0.2, "Ni 3d": 0.55, "Mn 3d": 0.25, "Te 5s": 0.008, "Te 5p": 0.47}}, "structure": {"cell": {"a": 7.435, "b": 3.805, "c": 10.087, "beta": 106.36}, "sites": [["Cu", "2e", 0.0938, 0.25, 0.0844], ["Ni", "2e", 0.5429, 0.25, 0.4285], ["Mn", "2e", 0.7017, 0.25, 0.7027], ["Te", "2e", 0.0745, 0.25, 0.8241], ["Te", "2e", 0.2338, 0.25, 0.4961], ["Te", "2e", 0.4572, 0.25, 0.1707]], "relaxed_in": "r²SCAN+rVV10", "starting_structure": "a calculated one from the Open Quantum Materials Database"}, "ground_state": {"method": "r²SCAN+rVV10", "program": "our DFT code", "energy_above_hull_meV_per_atom": 39, "magnetic_order": "ferrimagnetic"}, "notes_on_the_results": {"notes": ["Within 1.5 eV of the Fermi level the density of states, per eV and atom and averaged over about 0.1 eV, is highest (1.33) at −1.35 eV. Within 1.5 eV of the Fermi level it is lowest (0.22) at +1.20 eV."]}, "run_times": {"this_property": ["Our DFT code, r²SCAN+rVV10 single point with density of states (12 atoms, 180 k-points, 1,071-point k-mesh for the density of states, spin-polarised): 2.8 min on 16 vCPUs (AMD EPYC)."]}}